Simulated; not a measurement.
{"formula": "Al2BiSb", "space_group": "I-42d", "property": "Seebeck coefficient against doping and temperature", "of": {"carriers": "holes"}, "method": {"name": "Boltzmann equation at a constant relaxation time, on HSE06's bands with spin–orbit coupling, as our own script fitted them to its levels and r²SCAN's", "program": "The DFT code and BoltzTraP2 26.3.1", "known_error": "In our tests on 16 doped crystals with gaps under 1 eV in r²SCAN, it missed 66 measured coefficients by 20 μV/K in the median, and nine in ten by under 70."}, "notes": ["BoltzTraP2 interpolated the bands from 227 k-points that symmetry leaves distinct, and misses further points near the edges by about 2 meV.", "Each mass is that of one parabolic band with as many holes and the same conductivity or Seebeck coefficient. Those are of the holes alone, and count the undoped crystal's own among them.", "The values without an axis are for grains of all orientations side by side.", "While one sign of carrier conducts, the coefficient depends on how the relaxation time changes with energy, and not on its length. The second set of values has scattering in proportion to the density of states, which in doped crystals missed measurements by more, nearly always falling short, and sometimes had the wrong sign.", "The highest power factor is sought among the dopings of 10¹⁷ to 10²¹ per cm³ that give the coefficient the carriers' own sign, and leave the Fermi level within 0.5 eV of the gap.", "Doping only moves the Fermi level in the static crystal's bands, which is crude at 10²¹ per cm³. Phonon drag and polarons are left out, and whether the crystal can be so doped or so heated isn't calculated.", "The remaining notes are on the crystal's structure and ground state.", "The ground state's two gaps alone don't show whether spin–orbit coupling has inverted the bands.", "Without spin–orbit coupling, the gap in r²SCAN+rVV10 of a compound of Pb, Bi or Po can be far wider than the real one, as it is in PbTe and Bi₂Te₃.", "With spin–orbit coupling a gap in r²SCAN+rVV10 is usually too narrow, unless the bands are inverted, so it needn't be nearer the real one than the gap without."], "caution": "Some of these results are doubtful; see the notes after them.", "values": {"net_doping_per_cm3": [1e+18, 1e+19, 1e+20, 1e+21], "seebeck_coefficient_microvolt_per_K": {"300 K": [411, 221, 74, null], "600 K": [506, 310, 136, null], "900 K": [526, 367, 183, null]}, "seebeck_coefficient_with_scattering_by_density_of_states_microvolt_per_K": {"300 K": [347, 169, 43, null], "600 K": [445, 252, 87, null], "900 K": [318, 302, 125, null]}, "seebeck_coefficient_by_axis_microvolt_per_K": {"a": {"300 K": [412, 221, 74, null], "600 K": [506, 310, 136, null], "900 K": [525, 366, 183, null]}, "c": {"300 K": [409, 220, 75, null], "600 K": [506, 310, 136, null], "900 K": [529, 367, 184, null]}}, "conductivity_over_relaxation_time_1e18_per_ohm_m_s": {"300 K": [0.08, 0.8, 7.4, null], "600 K": [0.076, 0.76, 7.1, null], "900 K": [0.074, 0.71, 6.8, null]}, "conductivity_over_relaxation_time_by_axis_1e18_per_ohm_m_s": {"a": {"300 K": [0.08, 0.8, 7.5, null], "600 K": [0.076, 0.76, 7.2, null], "900 K": [0.074, 0.71, 6.8, null]}, "c": {"300 K": [0.08, 0.79, 7.4, null], "600 K": [0.076, 0.75, 7.1, null], "900 K": [0.074, 0.71, 6.8, null]}}, "undoped_seebeck_coefficient_microvolt_per_K": {"600 K": -446, "900 K": -272}, "undoped_seebeck_coefficient_with_scattering_by_density_of_states_microvolt_per_K": {"600 K": -710, "900 K": -451}, "undoped_seebeck_coefficient_by_axis_microvolt_per_K": {"a": {"600 K": -453, "900 K": -284}, "c": {"600 K": -432, "900 K": -247}}, "undoped_conductivity_over_relaxation_time_1e18_per_ohm_m_s": {"600 K": 0.00065, "900 K": 0.024}, "undoped_conductivity_over_relaxation_time_by_axis_1e18_per_ohm_m_s": {"a": {"600 K": 0.00065, "900 K": 0.025}, "c": {"600 K": 0.00063, "900 K": 0.023}}, "undoped_carriers_of_each_sign_per_cm3": {"600 K": 2100000000000000.0, "900 K": 1.1e+17}, "fermi_level_below_the_valence_band_top_eV": {"300 K": [-0.05, 0.02, 0.14, null], "600 K": [-0.17, -0.04, 0.12, null], "900 K": [-0.31, -0.12, 0.09, null]}, "conductivity_mass_in_electron_masses": {"300 K": [0.35, 0.35, 0.38, null], "600 K": [0.37, 0.37, 0.39, null], "900 K": [0.39, 0.4, 0.42, null]}, "seebeck_mass_in_electron_masses": {"300 K": [0.53, 0.53, 0.55, null], "600 K": [0.55, 0.55, 0.57, null], "900 K": [0.57, 0.58, 0.6, null]}, "highest_power_factor_over_relaxation_time_1e10_W_per_m_K2_s": {"300 K": 4.7, "600 K": 13, "900 K": 25}, "doping_at_that_power_factor_per_cm3": {"300 K": 3e+19, "600 K": 1e+20, "900 K": 3e+20}, "seebeck_coefficient_at_that_power_factor_microvolt_per_K": {"300 K": 133, "600 K": 129, "900 K": 124}, "gap_of_these_bands_eV": 0.86}, "structure": {"cell": {"a": 6.247, "c": 12.489}, "sites": [["Al", "8d", 0.2591, 0.25, 0.125], ["Bi", "4a", 0, 0, 0], ["Sb", "4b", 0, 0, 0.5]], "relaxed_in": "r²SCAN+rVV10", "starting_structure": "a calculated one from the Alexandria database"}, "ground_state": {"method": "r²SCAN+rVV10", "program": "dft", "energy_above_hull_meV_per_atom": 14, "magnetic_order": "none"}, "notes_on_the_results": {"notes": ["The bands are r²SCAN's, corrected by a fit to HSE06's own levels at 42 k-points. Near the edges the fit misses a point that is left out of it by about 5 meV, on average.", "The bands have a gap of 0.86 eV, against a gap of 0.73 eV in r²SCAN with spin–orbit coupling.", "Within 0.3 eV of their top, the valence bands have maxima at Γ (one valley, shared by 2 bands).", "The undoped crystal's own electrons and holes change the coefficient by 10 μV/K or more up to 10¹⁸ per cm³ at 900 K, and the second set's often at heavier doping and lower temperature too. Those values hang on the gap, and on giving electrons and holes the same relaxation time.", "The undoped values hang on the gap, and the coefficient above all on the assumption that electrons and holes have the same relaxation time. At 600 K they hold only for a perfect crystal, since a real one's defects can outnumber so few carriers. At 300 K the gap is too wide for the sums to give them.", "A null Seebeck coefficient at one doping is where the Fermi level would lie over 0.5 eV beyond the gap, which wasn't calculated."]}, "run_times": {"this_property": ["r²SCAN single point, 2 runs (8 atoms): 5 s (36 k-points) and 8 s (147 k-points) on 4 vCPUs (AMD EPYC).", "r²SCAN single point with band energies, 2 runs (8 atoms, 36 k-points): 6 s (bands at 14 k-points) and 10 s (bands at 49 k-points) on 4 vCPUs (AMD EPYC).", "r²SCAN+SOC single point with band energies, 4 runs (8 atoms, 36 k-points): from 12 s (bands at 20 k-points) to 34 s (bands at 136 k-points) on 16 vCPUs (AMD EPYC), summing to 92 s.", "r²SCAN+SOC single point with band energies (8 atoms, 36 k-points, bands at 6 k-points): 15 s on 4 vCPUs (AMD EPYC).", "Gaussian-process model of a hybrid's correction to the bands, 3 runs: 1 to 2 s each on 4 vCPUs (AMD EPYC), summing to 5 s.", "HSE06+SOC single point with band energies, 2 runs (8 atoms, 3×3×3 k-mesh, light settings): 1.7 min (bands at 16 k-points) and 1.9 min (bands at 20 k-points) on 16 vCPUs (AMD EPYC).", "BoltzTraP2, band interpolation and Boltzmann transport (8 atoms, 16 bands, 227 irreducible k-points): 10 s on 4 vCPUs (AMD EPYC).", "BoltzTraP2, band interpolation and search for valleys (8 atoms, 16 bands, 227 irreducible k-points): 7 s on 4 vCPUs (AMD EPYC).", "Together these used 87 vCPU-minutes."]}}